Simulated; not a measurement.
{"molecule": "AsMe2(NHMe)", "what": "How dimethyl(methylamino)arsine ionises, takes up an electron and breaks into ions, in the gas", "formula": "C3H10AsN", "ligands": {"Me": "methyl", "NHMe": "methylamido"}, "about": "Each species is calculated as one molecule in vacuum, in its lowest form found. Molecules are chosen to fill series, and some have never been made.", "series": ["The ions of MMe2(NHMe), in the gas", "The ions of As(NHMe)X2, in the gas", "The ions of AsMe2X, in the gas", "The ions of AsMe₃₋ₙ(NHMe)ₙ, in the gas", "Ions by the loss of Me from MMe2(NHMe), in the gas", "Ions by the loss of X from As(NHMe)X2, in the gas", "Ions by the loss of Me from AsMe2X, in the gas", "Ions by the loss of NHMe from MMe2(NHMe), in the gas", "Ions by the loss of NHMe from As(NHMe)X2, in the gas", "Ions by the loss of X from AsMe2X, in the gas"], "method": {"program": "PySCF 2.15.1, with density fitting. Our own code converges most of its orbitals, by direct minimisation, moves the atoms, and does some of its sums in a faster order.", "structures": "Relaxed in ωB97X-D3(BJ) and def2-TZVP (def2-SVP on C and H past 12 atoms), with core potentials beyond Kr, and with diffuse s and p functions for an anion. Differences of its forces gave the harmonic vibrations. Hirshfeld's charges and spins rest on spherical, spin-restricted Hartree–Fock atoms in their ground configurations, with fractional fillings.", "search": "A neutral's shapes, conformers and spins were searched with the learned potential OrbMol-v2, and then with DFT. Each ion was relaxed in its likely spins, first in def2-SVP, from the neutral's structure, from forms that the potential proposed and, with up to 8 atoms, from stretched and bent ones. It's the lowest form that any start reached, even if its bonds changed. Other isomers weren't searched for, and may lie lower.", "energies": "Differences of single points on those structures, with all electrons and scalar relativity (X2C), in x2c-TZVPPall with diffuse s, p and d functions (on H, x2c-TZVPall with a diffuse s). Each electronic state is the lowest found in ωB97X-D3(BJ), and the other methods start from it. Open shells are unrestricted, and so is a singlet where that was found to lower it. The main method is ωB97M-V, whose VV10 term is added after convergence, and B2GP-PLYP is a double hybrid. Each species has the spin that is lowest in ωB97M-V, unless all three other functionals put another lower. PBE0, and r²SCAN more so, tend to spread a hole or an extra electron too widely, which makes such ions too stable. An anion counts only if it holds its electron, in ωB97M-V and at its own structure, since the energy of one that doesn't depends on the basis.", "CCSD(T)": "On BHandHLYP's determinant of the same state, in x2c-QZVPPall with diffuse s to f functions (on H, x2c-TZVPPall with diffuse s and p). The empty orbitals are cut to the natural ones with fillings over about 10⁻⁴, and MP2 adds the rest. The valence is correlated, with the outer core of groups 1 to 12 and the filled d shell of groups 13 and 14. It isn't extrapolated to a complete basis.", "shared_terms": "Every method's value includes the same spin–orbit shift, from two-component X2C with Boettger's screening, in a split-valence basis, with 30% exact and 70% non-collinear Slater exchange, whose spin part is scaled where a transition metal's spin would otherwise change. In tests that scaling itself lowered a state by up to 0.14 eV (2% of an ionisation energy), and which states had it isn't recorded. The shift can also miss much of a degenerate level's lowering, which matters most in small radicals of heavy metals. Adiabatic values and thresholds are for 0 K, with the same unscaled zero-point energies. Vertical ones have none. An affinity is positive where the anion lies below the neutral.", "neutrals_whose_search_was_refined_in_PBE0-D3(BJ)_in_dft": ["AsMe2(NHMe)", "CH3", "AsMe2", "NHMe"]}, "checks_against_measurements": ["On 58 measured vertical ionisation energies of main-group molecules (all closed-shell, and mostly halides, hydrides and organics), ωB97M-V is off by a mean of 0.14 eV (1.3%), which passes the limit of 3% that was set beforehand, as do its trends. It had no case like this one, so this counts as unchecked.", "On 34 measured adiabatic ionisation energies of main-group molecules (mostly small hydrides, halides and alkyls, and none of Ga, In, Sn or Zn), ωB97M-V is off by a mean of 0.16 eV (1.6%), which passes the limit of 3% that was set beforehand, as do its trends. It had no case like this one, so this counts as unchecked.", "On 16 measured thresholds of dissociative ionisation (of halomethanes, three hydrides and three carbonyls), ωB97M-V is off by a mean of 0.25 eV (2.1%), which passes the limit of 3% that was set beforehand, as do its trends. It had no case like this one, so this counts as unchecked.", "Vertical affinities and the other thresholds have no check of their own."], "check_of_the_search": "120 of these molecules, of up to 25 atoms, were drawn at random and calculated again from other starts, with twice the search. Of 63 main-group ones, 59 kept their ionisation energies and adiabatic affinity within 0.05 eV (about 0.5% of an ionisation energy), and in 1 a value changed by over 0.2 eV or only one search found the ion. Of 57 with a transition metal, 54 kept their ionisation energies and adiabatic affinity within 0.05 eV (about 0.5% of an ionisation energy), and in none a value changed by over 0.2 eV or only one search found the ion.", "check_in_a_second_code": "Psi4 1.11 repeated ωB97M-V's single points for 56 small molecules drawn at random, from its own first guess and with no search for the electronic state. Of 99 adiabatic ionisation energies and affinities, 88 agree within 0.02 eV (about 0.2% of an ionisation energy, or 1% of an affinity), and 9 differ by over 0.1 eV. In 8 of those Psi4's total energies are the higher, as they would be if it stopped in a higher state. The median difference is 0.3 meV. ", "ionisation": {"vertical_ionisation_energy": {"eV": {"ωB97M-V": 8.57, "PBE0-D3(BJ)": 8.38, "r²SCAN-D4": 8.26, "B2GP-PLYP-D3(BJ)": 8.61, "CCSD(T)": 8.7}, "agreement": "They agree on its sign, and span 0.44 eV (5% of ωB97M-V's).", "of_which_eV": {"spin–orbit": 0.0}}, "adiabatic_ionisation_energy": {"eV": {"ωB97M-V": 7.57, "PBE0-D3(BJ)": 7.39, "r²SCAN-D4": 7.33, "B2GP-PLYP-D3(BJ)": 7.49, "CCSD(T)": 7.63}, "agreement": "They agree on its sign, and span 0.30 eV (4% of ωB97M-V's).", "of_which_eV": {"zero-point": 0.0, "spin–orbit": 0.0}}, "the_ion's_relaxation_from_the_neutral's_structure_in_ωB97M-V_eV": -1.01, "the_orbital_that_is_emptied_in_ωB97M-V": {"percent_on": {"N 2p": 60, "As 4p": 14, "C 2p": 10, "H 1s": 10}, "rms_radius_Å": 1.8, "without_that_electron_it_is_a": "doublet"}}, "attachment": {"notes": ["At the neutral's structure, AsMe2(NHMe)⁻ isn't bound in these calculations, so no vertical affinity is given.", "No form of AsMe2(NHMe)⁻ was found that holds its electron and lies less than 1 eV above AsMe2(NHMe), in ωB97X-D3(BJ) and without zero-point energy."]}, "breaking": {"a_threshold_is": "The least energy that an electron has to bring, for two parts at rest in their lowest forms. An ion can appear later than that, since no barrier or rate of breaking is calculated, and attachment happens only at the molecule's resonances, which aren't calculated either. A negative threshold means that the step gives out energy. To break a bond into neutrals or an ion pair, an electron usually has to excite the molecule first, which can take several eV more than the energy given. Only the breaks that are listed were calculated, and another, such as one within a ligand or the loss of H2 or HX, may need less.", "breaks": [{"parts": [{"species": "AsMe(NHMe)", "name": "methyl(methylamido)arsenic", "spins": {"AsMe(NHMe)": "doublet", "AsMe(NHMe)⁺": "singlet", "AsMe(NHMe)⁻": "singlet"}, "in_ωB97M-V_eV": {"adiabatic ionisation energy": 6.54, "adiabatic electron affinity": 0.6}}, {"species": "CH3", "name": "methyl radical", "spins": {"CH3": "doublet", "CH3⁺": "singlet", "CH3⁻": "singlet"}, "in_ωB97M-V_eV": {"adiabatic ionisation energy": 9.74, "adiabatic electron affinity": 0.05}}], "thresholds": [{"bond dissociation energy at 0 K": "AsMe2(NHMe) → AsMe(NHMe) + CH3", "eV": {"ωB97M-V": 2.6, "PBE0-D3(BJ)": 2.53, "r²SCAN-D4": 2.34, "B2GP-PLYP-D3(BJ)": 2.52, "CCSD(T)": 2.62}, "agreement": "They agree on its sign, and span 0.28 eV (11% of ωB97M-V's).", "of_which_eV": {"zero-point": -0.23, "spin–orbit": 0.0}}, {"dissociative ionisation": "e⁻ + AsMe2(NHMe) → AsMe(NHMe)⁺ + CH3 + 2 e⁻", "eV": {"ωB97M-V": 9.14, "PBE0-D3(BJ)": 9.12, "r²SCAN-D4": 8.95, "B2GP-PLYP-D3(BJ)": 9.02, "CCSD(T)": 9.13}, "agreement": "They agree on its sign, and span 0.19 eV (2% of ωB97M-V's).", "of_which_eV": {"zero-point": -0.19, "spin–orbit": 0.0}, "dissociation_energy_of_AsMe2(NHMe)⁺_into_these_in_ωB97M-V_eV": 1.57}, {"dissociative ionisation": "e⁻ + AsMe2(NHMe) → AsMe(NHMe) + CH3⁺ + 2 e⁻", "eV": {"ωB97M-V": 12.34, "PBE0-D3(BJ)": 12.52, "r²SCAN-D4": 12.5, "B2GP-PLYP-D3(BJ)": 12.29, "CCSD(T)": 12.43}, "agreement": "They agree on its sign, and span 0.23 eV (2% of ωB97M-V's).", "of_which_eV": {"zero-point": -0.19, "spin–orbit": 0.0}, "dissociation_energy_of_AsMe2(NHMe)⁺_into_these_in_ωB97M-V_eV": 4.77}, {"dissociative attachment": "e⁻ + AsMe2(NHMe) → AsMe(NHMe)⁻ + CH3", "eV": {"ωB97M-V": 2.0, "PBE0-D3(BJ)": 2.01, "r²SCAN-D4": 1.84, "B2GP-PLYP-D3(BJ)": 1.97, "CCSD(T)": 1.95}, "agreement": "They agree on its sign, and span 0.17 eV (8% of ωB97M-V's).", "of_which_eV": {"zero-point": -0.27, "spin–orbit": 0.0}}, {"dissociative attachment": "e⁻ + AsMe2(NHMe) → AsMe(NHMe) + CH3⁻", "eV": {"ωB97M-V": 2.55, "PBE0-D3(BJ)": 2.6, "r²SCAN-D4": 2.48, "B2GP-PLYP-D3(BJ)": 2.57, "CCSD(T)": 2.57}, "agreement": "They agree on its sign, and span 0.12 eV (5% of ωB97M-V's).", "of_which_eV": {"zero-point": -0.26, "spin–orbit": 0.0}}, {"ion pair": "e⁻ + AsMe2(NHMe) → AsMe(NHMe)⁺ + CH3⁻ + e⁻", "eV": {"ωB97M-V": 9.09, "PBE0-D3(BJ)": 9.19, "r²SCAN-D4": 9.08, "B2GP-PLYP-D3(BJ)": 9.07, "CCSD(T)": 9.08}, "agreement": "They agree on its sign, and span 0.12 eV (1% of ωB97M-V's).", "of_which_eV": {"zero-point": -0.22, "spin–orbit": 0.0}}]}, {"parts": [{"species": "AsMe2", "name": "dimethylarsenic", "spins": {"AsMe2": "doublet", "AsMe2⁺": "singlet", "AsMe2⁻": "singlet"}, "in_ωB97M-V_eV": {"adiabatic ionisation energy": 7.77, "adiabatic electron affinity": 0.64}}, {"species": "NHMe", "name": "methylaminyl radical", "spins": {"NHMe": "doublet", "NHMe⁺": "singlet", "NHMe⁻": "singlet"}, "in_ωB97M-V_eV": {"adiabatic ionisation energy, to NHMe⁺ (rearranged)": 5.94, "adiabatic electron affinity": 0.39}, "notes": ["NHMe⁺ has 1 stretched or broken C–H bond (2.00 Å) and 1 new N–H contact at a bonding distance (1.02 Å).", "In the search's def2-SVP, the lowest form with the neutral's bonds is a triplet 3.9 eV higher, which may not be a minimum."]}], "thresholds": [{"bond dissociation energy at 0 K": "AsMe2(NHMe) → AsMe2 + NHMe", "eV": {"ωB97M-V": 2.65, "PBE0-D3(BJ)": 2.55, "r²SCAN-D4": 2.42, "B2GP-PLYP-D3(BJ)": 2.65, "CCSD(T)": 2.72}, "agreement": "They agree on its sign, and span 0.30 eV (11% of ωB97M-V's).", "of_which_eV": {"zero-point": -0.19, "spin–orbit": 0.0}}, {"dissociative ionisation": "e⁻ + AsMe2(NHMe) → AsMe2⁺ + NHMe + 2 e⁻", "eV": {"ωB97M-V": 10.42, "PBE0-D3(BJ)": 10.42, "r²SCAN-D4": 10.37, "B2GP-PLYP-D3(BJ)": 10.48, "CCSD(T)": 10.58}, "agreement": "They agree on its sign, and span 0.21 eV (2% of ωB97M-V's).", "of_which_eV": {"zero-point": -0.22, "spin–orbit": -0.01}, "dissociation_energy_of_AsMe2(NHMe)⁺_into_these_in_ωB97M-V_eV": 2.85}, {"dissociative ionisation": "e⁻ + AsMe2(NHMe) → AsMe2 + NHMe⁺ (rearranged) + 2 e⁻", "eV": {"ωB97M-V": 8.59, "PBE0-D3(BJ)": 8.65, "r²SCAN-D4": 8.61, "B2GP-PLYP-D3(BJ)": 8.6, "CCSD(T)": 8.67}, "agreement": "They agree on its sign, and span 0.08 eV (1% of ωB97M-V's).", "of_which_eV": {"zero-point": -0.04, "spin–orbit": 0.0}, "dissociation_energy_of_AsMe2(NHMe)⁺_into_these_in_ωB97M-V_eV": 1.03}, {"dissociative attachment": "e⁻ + AsMe2(NHMe) → AsMe2⁻ + NHMe", "eV": {"ωB97M-V": 2.01, "PBE0-D3(BJ)": 1.99, "r²SCAN-D4": 1.85, "B2GP-PLYP-D3(BJ)": 2.05, "CCSD(T)": 2.01}, "agreement": "They agree on its sign, and span 0.20 eV (10% of ωB97M-V's).", "of_which_eV": {"zero-point": -0.22, "spin–orbit": 0.0}}, {"dissociative attachment": "e⁻ + AsMe2(NHMe) → AsMe2 + NHMe⁻", "eV": {"ωB97M-V": 2.26, "PBE0-D3(BJ)": 2.28, "r²SCAN-D4": 2.17, "B2GP-PLYP-D3(BJ)": 2.29, "CCSD(T)": 2.28}, "agreement": "They agree on its sign, and span 0.12 eV (5% of ωB97M-V's).", "of_which_eV": {"zero-point": -0.24, "spin–orbit": 0.0}}, {"ion pair": "e⁻ + AsMe2(NHMe) → AsMe2⁻ + NHMe⁺ (rearranged) + e⁻", "eV": {"ωB97M-V": 7.96, "PBE0-D3(BJ)": 8.08, "r²SCAN-D4": 8.04, "B2GP-PLYP-D3(BJ)": 8.0, "CCSD(T)": 7.97}, "agreement": "They agree on its sign, and span 0.12 eV (2% of ωB97M-V's).", "of_which_eV": {"zero-point": -0.08, "spin–orbit": 0.0}}]}], "notes": ["In ωB97M-V the lowest dissociative ionisation here is e⁻ + AsMe2(NHMe) → AsMe2 + NHMe⁺ (rearranged) + 2 e⁻, at 8.59 eV. It's the lowest in the other methods too.", "Of the thresholds given, the lowest whose ion keeps its own bonds is e⁻ + AsMe2(NHMe) → AsMe(NHMe)⁺ + CH3 + 2 e⁻, at 9.14 eV.", "In ωB97M-V the lowest dissociative attachment here is e⁻ + AsMe2(NHMe) → AsMe(NHMe)⁻ + CH3, at 2.00 eV. Another is lower in PBE0-D3(BJ)."]}, "structures": [{"species": "AsMe2(NHMe)", "spin": "singlet", "in_ωB97X-D3(BJ)": {"parts": [{"part": "As", "count": 1, "Hirshfeld_charge_e": 0.21}, {"part": "Me", "count": 2, "distances_Å": {"As–C": 1.961}, "Hirshfeld_charge_e": -0.06}, {"part": "NHMe", "count": 1, "distances_Å": {"As–N": 1.847}, "Hirshfeld_charge_e": -0.11}], "angles_degrees": {"C–As–C": [96], "C–As–N": [98, 102]}, "zero_point_energy_eV": 3.521, "atoms_Å": "As 0.000 0.000 0.000; C -1.281 1.436 -0.380; H -1.288 2.129 0.475; H -1.018 1.999 -1.288; H -2.291 1.015 -0.492; C 1.610 1.074 -0.249; H 1.601 1.616 -1.206; H 1.681 1.805 0.570; H 2.489 0.415 -0.213; C -0.159 -0.242 -2.874; N 0.048 -0.917 -1.603; H 0.534 0.609 -2.961; H -1.185 0.147 -3.023; H 0.068 -0.928 -3.706; H -0.488 -1.770 -1.533"}}, {"species": "AsMe2(NHMe)⁺", "spin": "doublet", "⟨S²⟩_in_ωB97M-V": 0.76, "starts_relaxed": {"by the learned potential": 22, "by DFT": 2}, "in_ωB97X-D3(BJ)": {"parts": [{"part": "As", "count": 1, "Hirshfeld_charge_e": 0.49, "Hirshfeld_spin": 0.46}, {"part": "Me", "count": 2, "distances_Å": {"As–C": 1.924}, "Hirshfeld_charge_e": 0.13, "Hirshfeld_spin": 0.09}, {"part": "NHMe", "count": 1, "distances_Å": {"As–N": 1.784}, "Hirshfeld_charge_e": 0.24, "Hirshfeld_spin": 0.37}], "angles_degrees": {"C–As–C": [109], "C–As–N": [104, 106]}, "zero_point_energy_eV": 3.526, "atoms_Å": "As 0.000 0.000 0.000; C -0.626 1.749 -0.501; H -0.911 2.268 0.425; H 0.191 2.288 -1.003; H -1.504 1.670 -1.154; C 1.498 0.191 1.190; H 2.213 0.904 0.753; H 1.125 0.566 2.153; H 1.971 -0.789 1.343; C 0.040 -0.732 -2.780; N 0.705 -0.707 -1.478; H 0.807 -0.697 -3.567; H -0.609 0.146 -2.887; H -0.561 -1.646 -2.909; H 1.364 -1.464 -1.325"}}], "run_times": ["ωB97X-D3(BJ) relaxations of a neutral species, with its vibrations, and its single points in four functionals and with spin–orbit coupling, and its ions at that structure, its Hartree–Fock orbitals and its dipole in small fields, in PySCF, 5 runs (4 to 15 atoms): 35 to 735 s each on 4 vCPUs (AMD EPYC, Intel Xeon).", "CCSD(T) in a quadruple-zeta basis, in PySCF, 6 runs (11 to 15 atoms): 89 to 1,316 s each on 8 vCPUs (AMD EPYC, Intel Xeon).", "search over the ions' shapes, conformers and spins, with the learned potential OrbMol-v2, 5 runs (4 to 15 atoms): 24 to 92 s each on 4 vCPUs (AMD EPYC).", "ωB97X-D3(BJ) relaxations of a cation, with its vibrations, and its single points in four functionals and with spin–orbit coupling, in PySCF, 5 runs (4 to 15 atoms): 17 to 1,004 s each on 4 vCPUs (AMD EPYC).", "ωB97X-D3(BJ) relaxations of an anion, in PySCF (15 atoms): 623 s on 4 vCPUs (AMD EPYC).", "search over shapes, conformers and spins, with the learned potential OrbMol-v2 (11 atoms): 24 s on 4 vCPUs (AMD EPYC).", "ωB97X-D3(BJ) relaxations of an anion, with its vibrations, and its single points in four functionals and with spin–orbit coupling, in PySCF, 4 runs (4 to 11 atoms): 29 to 679 s each on 4 vCPUs (AMD EPYC).", "CCSD(T) in a quadruple-zeta basis, in PySCF, 9 runs (4 to 9 atoms): 9 to 266 s each on 4 vCPUs (AMD EPYC, Intel Xeon)."]}